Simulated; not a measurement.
{"formula": "Ba3AlF9", "space_group": "Pnma", "property": "point defect", "of": {"defect": "F vacancy", "site": ["F", "4c", 0.3601, 0.25, 0.6523]}, "method": {"name": "r²SCAN supercell at one k-point, searched from several starting structures in PBEsol, corrected for its size, and set against HSE06's band edges", "program": "VASP 6.6.1, with our DFT code for the band edges and the permittivity, and pydefect 0.10.1 for the correction", "known_error": "Seven anion vacancies' levels were 0.6 eV from measured ones on average; formation energies were 0.5 eV off for Schottky and Frenkel pairs, nearly all in halides, and a like calculation of neutral oxygen vacancies was 0.8 eV off."}, "notes": ["The remaining notes are on the crystal's structure and ground state.", "The gap of a halide in r²SCAN is typically 25 to 35% too narrow, by our tests."], "caution": "Some of these results are doubtful; see the notes after them.", "values": {"host_band_gap_eV": 8.95, "stable_charges": [1, 0, -1], "transition_levels": [{"charges": "+1/0", "above_valence_band_eV": 6.67, "below_conduction_band_eV": 2.28}, {"charges": "0/-1", "above_valence_band_eV": 7.99, "below_conduction_band_eV": 0.96}], "formation_energy_with_fermi_level_at_valence_band_top_eV": {"+1": -5.45, "0": 1.23, "-1": 9.22}, "formation_energy_with_fermi_level_in_mid_gap_eV": -0.97, "growth_for_these_energies": {"favours_the_defect": "most", "chemical_potentials_from_elements_at_0_K_eV": {"F": -5.36}, "in_equilibrium_with": ["the phases into which the crystal would decompose, in its place", "elemental Al", "solid BaF₂ from the Materials Project", "solid Ba₃Al₂F₁₂ from the Materials Project"]}, "opposite_growth": {"chemical_potentials_from_elements_at_0_K_eV": {"F": -1.09}, "in_equilibrium_with": ["the phases into which the crystal would decompose, in its place", "F₂ gas at 1000 K and 1 bar"], "adds_to_formation_energy_eV": 4.27}, "unpaired_electrons": {"+1": 0, "0": 1, "-1": 0}, "capture_of_a_carrier": {"charge_before": 0, "captures": "hole", "zero_phonon_line_eV": 6.67, "relaxation_energy_eV": 1.24, "mean_phonon_energy_meV": 37, "huang_rhys_factor": 33.6, "classical_barrier_to_nonradiative_capture_eV": 5.97, "emission_peak_if_radiative_eV": 5.44, "emission_width_at_300_K_eV": 0.64}}, "structure": {"cell": {"a": 10.072, "b": 5.543, "c": 14.835}, "sites": [["Ba", "4c", 0.053, 0.25, 0.1015], ["Ba", "4c", 0.1699, 0.25, 0.5429], ["Ba", "4c", 0.2653, 0.25, 0.8202], ["Al", "4c", 0.4788, 0.25, 0.1682], ["F", "4c", 0.1381, 0.25, 0.275], ["F", "4c", 0.3281, 0.25, 0.1011], ["F", "4c", 0.3601, 0.25, 0.6523], ["F", "8d", 0.0458, 0.0179, 0.4071], ["F", "8d", 0.0812, 0.5192, 0.7413], ["F", "8d", 0.1491, 0.0032, 0.9567]], "relaxed_in": "r²SCAN", "starting_structure": "a measured one from the Crystallography Open Database"}, "ground_state": {"method": "r²SCAN", "program": "our DFT code", "energy_above_hull_meV_per_atom": 8, "magnetic_order": "none"}, "notes_on_the_results": {"notes": ["Charges from +1 to −1 were calculated, in a supercell of 104 atoms whose images lie 11.1 Å apart. There, at one mean-value k-point, away from Γ, VASP relaxed eight defect structures with PBEsol, and then, with r²SCAN, the best at each charge that the defect held. A relaxation stops, often at its first step in the second functional, once it is predicted to gain under 4 meV more in the first or 8 meV in the second, and that gain is counted. One that runs out of steps may have up to 50 meV left. The size correction (after Kumagai and Oba) uses a static permittivity of 8 to 55 by axis. Of three sites it is on the one that is lowest at a charge of +1, by 0.53 and 0.80 eV in PBEsol. Its other charges were started only there, and on another site its levels may differ. Of the six sites that F has, only three were calculated.", "Aligned by the mean electrostatic potential, HSE06's valence-band top lies 1.06 eV below r²SCAN's, and its conduction-band bottom 0.29 eV above r²SCAN's, whose gap is 7.61 eV with the supercell's settings. Unless it is said below, a deep level stays put while those edges move, so its depth changes by that edge's shift.", "At a charge of +1, its 4 nearest Ba (at first 2.51 to 3.00 Å away) move by up to 0.2 Å outwards. At a charge of 0, with one unpaired electron and 82% of the atoms' spin on four Ba, its 4 nearest Ba (at first 2.51 to 3.00 Å away) move about 0.05 Å outwards. At a charge of −1, its 4 nearest Ba (at first 2.51 to 3.00 Å away) move by under 0.05 Å on average.", "These energies put the crystal 8 meV per atom above its competing phases of other formulas, which is within the functional's error, so it is taken as level with them, which narrows the chemical potentials' range or fixes them.", "At a charge of 0 the defect can capture a hole from the valence-band top, which frees 6.67 eV. The atoms then move, by 4.2 amu^½ Å in mass-weighted distance, and give 1.24 eV to phonons, so the emission peaks at 5.44 eV. Of that relaxation, 0.64 eV is the correction for the cell's size, mostly for the ions' polarisation beyond it. The motion and its forces are only those within the cell. By the forces that set off that motion, the phonons' mean energy is 37 meV, and so the Huang–Rhys factor is 34. That makes the band 0.50 eV wide at half its height in the cold, and 0.64 eV at 300 K. The two states' parabolas cross 6.0 eV up, which is the classical barrier to capture without light. Any error in HSE06's gap passes into these energies. Stiff modes rule the phonons' mean energy, so the Huang–Rhys factor is a lower bound. The hole is taken from its band's edge, though by this method it first traps itself in this crystal, by 1.40 eV, which would lower the zero-phonon line by as much. In our tests in GaN, this method's emission peaks were 0.15 to 0.9 eV too low.", "F₂ is taken as no richer than at 1000 K and 1 bar, and all else is at 0 K. With the Fermi level less than 5.45 eV above the valence-band top its energy is below zero, so it would form until it had pushed the Fermi level back.", "By this method, the last electron at a charge of −1 is bound hardly more deeply, if at all, than one that traps itself in the perfect crystal, which gains 0.82 eV with its self-interaction avoided. So it may belong or pass to the host, and that charge may not be stable. HSE06 often makes so wide a gap too narrow, by a few tenths of an eV or, in the widest, by over 2 eV, so levels may lie further from one edge or both than is given, and one just inside the true gap may be missed. The edges' error also passes into the formation energies of charged states, and of those with a shallow or localised carrier."]}, "run_times": {"this_property": ["Our DFT code, r²SCAN single point (52 atoms, 12 k-points): 26 s on 4 vCPUs (AMD EPYC).", "Our DFT code, HSE06 single point (52 atoms, 8 k-points): 2.5 min on 32 vCPUs (AMD EPYC).", "Our DFT code, r²SCAN single point with band energies (52 atoms, 30 k-points, bands at 4 k-points): 21 s on 16 vCPUs (AMD EPYC).", "Our DFT code, r²SCAN DFPT Γ-point phonons, permittivity and Born charges with their ground state (52 atoms, 12 k-points, further k-points of its own for the field's response): 3.6 min on 16 vCPUs (AMD EPYC).", "pydefect, finite-size charge corrections, 9 runs: 2 to 6 s each on 4 vCPUs (Intel Xeon), summing to 29 s.", "Its runs, timed or not, include those on the perfect crystal, and any on an element, but not those behind its hull of competing phases."]}}